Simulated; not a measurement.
{"formula": "K3Ce2YSe6", "space_group": "C2/m", "property": "relaxed structure and formation energy", "method": {"name": "r²SCAN+rVV10", "program": "dft", "known_error": "On compounds with a large volume per atom in our tests, it missed measured formation enthalpies by 0.06 eV per atom and volumes by 1.7% on average. Its competing phases and elements may have used any of our builds. Put on one zero, their energies agreed within 0.13 meV per atom in nine of ten, but about one magnetic run in fifty ended in another state."}, "notes": ["A learned potential took the relaxation's first steps, and DFT finished it. No distortion of lower symmetry was looked for, except any that an order of spins or orbitals brings, so the crystal may be unstable against one.", "The hull is built from a list of measured and predicted phases of these elements, in the same method. Most of those were relaxed by a learned potential and then loosely by DFT, which in a few left the potential's cell as it was.", "In our tests the cohesive energies of 22 transition metals missed by 0.4 eV per atom on average, and a compound carries its elements' errors in proportion.", "A label such as K1 counts that element's sites, in the structure's order.", "The formation energy is relative to bcc K, fcc Ce, hcp Y (ferromagnetic in r²SCAN+rVV10, unlike the real metal; the moments lower that metal by about 40 meV per Y atom) and trigonal Se.", "Our list of phases has no other structure of this formula, so none was compared.", "r²SCAN leaves the 4f electron of trivalent Ce at the Fermi level, which can make an insulator a metal. A partly filled 4f shell has several states in r²SCAN, and a calculation can end in one that is up to 0.1 eV per atom above the lowest.", "r²SCAN+rVV10 can choose the wrong magnetic order, or give one to a crystal that really has none.", "The moment on Ce is the spin alone, without the orbital moment, which opposes the spin and is usually larger."], "caution": "Some of these results are doubtful; see the notes after them.", "structure": {"cell": {"a": 7.455, "b": 12.913, "c": 7.945, "beta": 108.25}, "sites": [["K", "2a", 0, 0, 0], ["K", "4g", 0, 0.3316, 0], ["Ce", "4h", 0, 0.1664, 0.5], ["Y", "2d", 0, 0.5, 0.5], ["Se", "4i", 0.2467, 0, 0.7122], ["Se", "8j", 0.2327, 0.3378, 0.7117]], "relaxed_in": "r²SCAN+rVV10", "before_relaxation": {"source": "a calculated one from the Alexandria database", "space_group": "C2/m", "cell": {"a": 7.498, "b": 12.988, "c": 8.067, "beta": 108.06}, "sites": [["K", "2a", 0, 0, 0], ["K", "4g", 0, 0.3327, 0], ["Ce", "4h", 0, 0.1666, 0.5], ["Y", "2d", 0, 0.5, 0.5], ["Se", "4i", 0.2437, 0, 0.7082], ["Se", "8j", 0.2323, 0.3371, 0.7083]]}}, "values": {"formation_energy_eV_per_atom": -2.035, "energy_above_hull_meV_per_atom": 4, "cohesive_energy_eV_per_atom": 4.7, "band_gap_eV": 1.02, "gap_is_direct": true, "least_direct_gap_eV": 1.02, "density_g_per_cm3": 4.39, "volume_Å3_per_atom": 30.27, "magnetic_order": "antiferromagnetic", "kind_of_order_is_decided_in_this_method": false, "net_moment_μB_per_formula_unit": 0.0, "dimensions_of_bonding": 3, "is_polar": false, "nearest_neighbours_Å": {"Y–Se": 2.9, "Ce–Se": 2.98, "K–Se": 3.28}, "neighbours": {"K1": "6 Se (4 at 3.28 and 2 at 3.35 Å) [KSe₆ octahedron, angles 79 to 101°]", "K2": "6 Se (2 at 3.28, 2 at 3.29 and 2 at 3.34 Å) [KSe₆ octahedron, angles 79 to 99°]", "Ce": "6 Se (4 at 2.98 and 2 at 2.99 Å) [CeSe₆ octahedron, angles 84 to 94°]", "Y": "6 Se at 2.90 Å [YSe₆ octahedron]", "Se1": "1 Y at 2.90 Å, 2 Ce at 2.98 Å and 3 K (2 at 3.29 and 1 at 3.35 Å)", "Se2": "1 Y at 2.90 Å, 2 Ce at 2.98 and 2.99 Å and 3 K (2 at 3.28 and 1 at 3.34 Å)"}, "lowest_mixture_of_other_formulas": [{"formula": "KCeSe2", "space_group": "R-3m", "share_of_atoms": 0.667, "formation_energy_eV_per_atom": -2.028, "structure_is_by_analogy": true}, {"formula": "KYSe2", "space_group": "R-3m", "share_of_atoms": 0.333, "formation_energy_eV_per_atom": -2.06, "structure_is_by_analogy": true}], "energy_above_that_mixture_meV_per_atom": 4}, "notes_on_the_results": {"notes": ["The lowest orders that were compared lie within 1 meV per magnetic atom of each other, so in this method the crystal would order only below about 10 K, if at all, unless other pairs of spins couple more strongly.", "Through its 6 Se, Ce shares edges with 3 Ce and 3 Y. Through its 6 Se, Y shares edges with 6 Ce. That count leaves out K.", "The magnetic order is undecided, since the lowest states are too close to rank with confidence.", "The gap depends on the order: in r²SCAN+rVV10 and on the same k-points, another state, with a net moment of 2.0 μB per formula unit, has a gap that is 0.09 eV narrower.", "The band gap is direct, at the zone-boundary point k = (0, 1, 0). The valence bands are as high at Γ, to within 0.01 eV. Here k is in the reciprocal axes of the conventional cell.", "Beside the open 4f shell of trivalent Ce, the gap in r²SCAN+rVV10 usually opens at the 4f levels, and one of this size was typically a third of HSE06's in our tests."]}, "run_times": {"relaxation_and_ground_state": ["The learned potential PET-MAD, first guess at the structure, which DFT may not use (12 atoms): 10 s on 4 vCPUs (AMD EPYC).", "r²SCAN+rVV10 single point, 3 runs (12 atoms, spin-polarised): from 66 s (36 k-points, light settings) to 2.5 min (3×3×3 k-mesh) on 4 vCPUs (Intel Xeon), summing to 5.7 min.", "r²SCAN+rVV10 single point, 11 runs (spin-polarised): from 30 s (12 atoms, 40 k-points, light settings) to 2.1 min (12 atoms, 108 k-points) on 16 vCPUs (Intel Xeon), summing to 11 min.", "r²SCAN+rVV10 relaxation (12 atoms, 60 k-points, spin-polarised, 5 steps): 2.5 min on 16 vCPUs (Intel Xeon).", "r²SCAN+rVV10 single point (12 atoms, 36 k-points, light settings): 13 s on 4 vCPUs (Intel Xeon).", "r²SCAN+rVV10 single point, 4 runs (24 atoms, spin-polarised, light settings): from 31 s (20 k-points) to 36 s (18 k-points) on 16 vCPUs (Intel Xeon), summing to 2.3 min.", "r²SCAN+rVV10 single point with band energies, 2 runs (12 atoms, 108 k-points, spin-polarised): 1.8 min (bands at 40 k-points) and 2.5 min (bands at 69 k-points) on 16 vCPUs (Intel Xeon).", "Together these used 5.7 vCPU-hours."]}}